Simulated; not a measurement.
{"step": "Al(CH3CH(CH2)CH3)3* → Al(CH3CH(CH2)CH3)2* + CH3CH(CH2)CH3*", "abbreviations": {"CH3CH(CH2)CH3": "isobutyl, C4H9"}, "face": "RuAl(110)", "about": "Part of a network of reactions for the thermal atomic layer deposition of RuAl on itself. The slab was cut from the crystal at rev-vdW-DF2's lattice (a = 2.993 Å), and is 6.3 Å thick, with its lowest 50% of atoms held and Al and Ru outermost. In rev-vdW-DF2 its surface energy is 42% above that of the lowest face that was tried, (100), at chemical potentials midway between those of the film's equilibria with its two neighbouring solids. In rev-vdW-DF2's tests of this slab with Cl, CO and an adatom, a finer k-mesh than the energies' moved an energy of adsorption by up to 0.007 eV (0.4%), a wider cell (where the site was the same) by 0.01 eV (0.6%), and more held layers by 0.05 eV (2.7%), where the percentages are of those energies' mean size. The clean slab has no moment in rev-vdW-DF2, but r²SCAN+rVV10 has a magnetic state that is 1 meV an atom lower, which isn't used.", "method": "Plane-wave PAW DFT in our DFT code. rev-vdW-DF2 made the structures and vibrations, from starts that learned potentials proposed, and r²SCAN+rVV10, optB88-vdW and RPBE are single points on those structures. optB88-vdW is close kin to rev-vdW-DF2, so their agreement shows little, and RPBE has no dispersion, so it binds large fragments too weakly. A star marks what is adsorbed. Each fragment is alone in its cell on a clean face, where a film that grows is crowded and rough. Energies are electronic, with no zero-point energy unless they say so. The slab is Al56Ru56, with its lowest 56 atoms held, in a cell of 1.77 nm² by 25 Å, with a dipole correction. Its k-mesh is 2×2 shifted for structures and 3×3 shifted for energies, which are extrapolated from a Gaussian smearing of 0.2 eV. Each energy had a search for lower electronic states. rev-vdW-DF2's also tested for a magnet, and the other methods have spin only where it found one. Wavenumbers are with the slab held still, so by the reduced mass the stretch of a bond to one of its atoms is too low, by up to about half where that atom is much the lighter. Reactants and products are each at their lowest found, and apart, from runs that aren't among those timed here. For a metal complex that any cycle doses, a whole silane, H2, O2, O3 and N2O, that is only among the forms in which it lands from the gas. Free molecules and solids were relaxed in rev-vdW-DF2 too, in cells and meshes of their own, and each method has one cutoff for them and the slab. Atoms count as bonded within 1.22 times the sum of their covalent radii plus 0.1 Å, and hollows of different stacking aren't told apart.", "search": "The learned potential PET-MAD began 18 scans and 40 guesses with the bonds half made, and refined the lowest, which it also tried at 24 other places. Another learned potential climbed from 32 copies of the lowest tops. DFT tried 3 of the lowest paths, and a lower one may exist. Moves between sites and conformers are taken to be faster than the step. One calculator jumped between all these structures, which is the likely cause of any warning on its trajectory's energy.", "known_errors": ["Against 15 barriers of small molecules on Ru, Rh, Ir and NiAl, derived from measurements (three are those of functionals that match molecular beams, one of them RPBE), the mean absolute error was 0.41 eV (46% of the mean size) in rev-vdW-DF2, 0.50 (55%) in r²SCAN+rVV10, 0.35 (39%) in optB88-vdW and 0.16 (18%) in RPBE. On average rev-vdW-DF2 put the 7 from the gas 0.56 eV (77%) too low, the 5 splittings on the surface 0.29 eV (31%) too low and the 3 recombinations 0.28 eV (22%) too high. In rev-vdW-DF2, 29 differences between them of over 0.2 eV (0.87 on average) were 58% off, and 86% had the right sign. So rev-vdW-DF2 missed our pass mark (0.2 eV and 25%, with differences under 50% off and 85% right in sign). RPBE met it. Trends between faces are barely tested. No measured case had a halogen, a precursor or a large ligand, or was on Mo or a silicide.", "In all 26 whole reactions that were checked against tabulated enthalpies (of metal halides, carbonyls and RuO₄), all four methods put the way from the gaseous precursor to the film too far uphill, by a mean 1.6 to 1.9 eV a molecule (47% to 57% of the mean size). Their spread doesn't show this error, and how it's shared among the steps is unknown.", "A random 162 steps were searched again on PET-MAD alone, about three times as hard and from another seed. In rev-vdW-DF2 its top was over 0.1 eV lower (about 14% of a typical barrier) in 24, and that much higher in 11. Only 10 of the lower ones were converged saddles that lead to the products, and those were at most 0.5 eV lower.", "As a test of the program alone, VASP made r²SCAN+rVV10 single points on the same structures for 1099 steps of smaller fragments without spin. Its barriers differed from our DFT code's by a mean 0.004 eV (0.6% of their mean size), and by at most 0.03."], "outcome": "The top is a saddle that was converged on DFT's forces, with a negative curvature along its mode. DFT relaxations from its two sides gave the structures before and after it. Those could stop at 0.05 eV/Å, so either may be a shelf and no true minimum.", "top_above_the_reactants_eV": {"rev-vdW-DF2": 0.17, "r²SCAN+rVV10": 0.23, "optB88-vdW": 0.18, "RPBE": 0.1, "range": "0.13 eV, 76% of their mean size (0.06 eV without RPBE)"}, "top_above_the_free_molecule_eV": {"rev-vdW-DF2": -2.5, "r²SCAN+rVV10": -2.83, "optB88-vdW": -2.48, "RPBE": -0.04, "range": "2.79 eV, 142% of their mean size (0.35 eV without RPBE)", "signs": "agree"}, "reaction_energy_eV": {"rev-vdW-DF2": -0.38, "r²SCAN+rVV10": -0.48, "optB88-vdW": -0.22, "RPBE": -0.51, "range": "0.29 eV, 73% of their mean size (0.26 eV without RPBE)", "signs": "agree"}, "rates": {"about": "By transition-state theory, at kT/h over the highest in free energy of the top and the two sides, with no tunnelling, diffusion or count of equivalent paths. Where two fragments meet, a constant is per site, and is to be multiplied by both coverages. The adsorbate's atoms vibrate harmonically on a rigid slab, with imaginary modes and those under 50 cm⁻¹ raised to that, which understates the entropy of what is loosely bound.", "°C": [200, 300, 400], "forward": {"rev-vdW-DF2_zero_point_change_to_the_top_eV": -0.06, "rev-vdW-DF2_prefactor_over_the_top_at_300_°C_per_s": "3.2e+13", "log10_rate_constant_per_s": {"rev-vdW-DF2": [12.3, 12.6, 12.8], "r²SCAN+rVV10": [11.7, 12.1, 12.3], "optB88-vdW": [12.2, 12.5, 12.7], "RPBE": [13.0, 13.1, 13.1], "range": [1.3, 1.0, 0.8], "range_without_RPBE": [0.6, 0.5, 0.5]}}, "backward": {"rev-vdW-DF2_zero_point_change_to_the_top_eV": -0.05, "rev-vdW-DF2_prefactor_over_the_top_at_300_°C_per_s": "1.6e+13", "log10_rate_constant_per_s": {"rev-vdW-DF2": [7.9, 8.8, 9.5], "r²SCAN+rVV10": [6.2, 7.5, 8.4], "optB88-vdW": [9.5, 10.2, 10.7], "RPBE": [7.1, 8.2, 8.9], "range": [3.3, 2.7, 2.3], "range_without_RPBE": [3.3, 2.7, 2.3]}}, "from_the_gas": {"about": "Of an ideal gas that is trapped at every collision, and then either leaves or takes this step, on 15 sites a nm².", "collisions_per_site_and_s_at_10_Pa": [5700.0, 5200.0, 4800.0], "log10_chance_per_collision": {"rev-vdW-DF2": [0.0, 0.0, 0.0], "r²SCAN+rVV10": [0.0, 0.0, 0.0], "optB88-vdW": [0.0, 0.0, 0.0], "RPBE": [-5.1, -5.3, -5.5], "range": [5.1, 5.3, 5.5], "range_without_RPBE": [0.0, 0.0, 0.0]}}}, "in_rev-vdW-DF2": {"apart": {"Al(CH3CH(CH2)CH3)3*": "Al to 1 Al and 2 Ru; C to 1 Ru; H to 1 Ru", "Al(CH3CH(CH2)CH3)2*": "Al to 2 Al and 2 Ru; C to 1 Ru", "CH3CH(CH2)CH3*": "C to 1 Al and 2 Ru; H to 1 Ru (×2); C to 1 Ru"}, "along_the_path": {"before": {"eV_against_the_top_on_the_structures_mesh": -0.12, "parting_Al1–C28_Å": 2.53, "bonded": "Al to 2 Al and 2 Ru; C to 1 Ru; H to 1 Ru"}, "top": {"eV_against_the_top_on_the_structures_mesh": 0.0, "parting_Al1–C28_Å": 3.21, "bonded": "Al to 2 Al and 2 Ru; C to 1 Ru; H to 1 Ru"}, "after": {"eV_against_the_top_on_the_structures_mesh": -0.38, "parting_Al1–C28_Å": 3.62, "bonded": "Al to 2 Al and 2 Ru; C to 1 Al and 2 Ru; H to 1 Ru (×2); C to 1 Ru"}}, "at_the_top": {"bonds_to_the_slab_Å": {"Al1–Ru(s)": [2.46, 2.92], "Al1–Al(s)": [3.05, 3.12], "C28–Ru(s)": [2.2], "H32–Ru(s)": [1.81]}, "own_bonds_Å": {"Al1–C2": 2.03, "C2–C5": 1.53, "C5–H6": 1.15, "C5–C7": 1.53, "C5–C11": 1.53, "Al1–C15": 2.04, "C15–C18": 1.53, "C18–H19": 1.14, "C18–C20": 1.53, "C18–C24": 1.53, "C28–C31": 1.53, "C31–H32": 1.19, "C31–C33": 1.53, "C31–C37": 1.53}, "bader_charge_e": 0.27, "bader_charges_e": {"Al1": 1.96, "C2": -0.63, "C5": 0.06, "C7": 0.0, "C11": 0.03, "C15": -0.63, "C18": 0.07, "C20": 0.03, "C24": 0.01, "C28": -0.24, "C31": 0.02, "C33": 0.03, "C37": 0.02}, "work_function_eV": {"clean": 4.91, "with_it": 4.32}, "d_band_centre_of_the_bonded_atoms_when_clean_eV": -0.83, "largest_move_of_a_slab_atom_Å": 0.24, "wavenumbers_cm-1": "103i 40 43 50 60 61 79 82 89 103 105 112 138 140 163 181 186 200 214 246 249 251 270 274 282 327 340 363 371 385 392 418 424 448 538 551 576 584 626 788 800 805 819 875 888 922 929 934 934 940 944 972 986 994 1019 1034 1036 1070 1096 1109 1119 1127 1145 1163 1164 1175 1210 1226 1239 1253 1259 1312 1341 1344 1353 1357 1359 1370 1372 1376 1404 1417 1420 1425 1428 1429 1436 1436 1441 1443 1444 1446 1544 2033 2353 2413 2709 2838 2872 2874 2907 2916 2917 2918 2918 2920 2923 2943 2959 2965 2980 2981 2987 2988 2989 2990 2995 2998 3000 3002", "structure_Å": "Al1 0.00 0.00 2.16; C2 1.01 -1.25 3.40; H3 1.63 -0.49 3.92; H4 0.25 -1.56 4.14; C5 1.88 -2.45 3.05; H6 2.33 -2.31 2.00; C7 1.09 -3.76 2.99; H8 0.51 -3.92 3.92; H9 1.76 -4.63 2.87; H10 0.35 -3.76 2.15; C11 3.09 -2.59 3.98; H12 3.70 -1.68 3.97; H13 3.73 -3.44 3.68; H14 2.76 -2.76 5.02; C15 -1.11 1.28 3.31; H16 -0.81 1.03 4.35; H17 -2.17 0.96 3.21; C18 -1.03 2.80 3.14; H19 -1.18 3.06 2.04; C20 -2.16 3.53 3.87; H21 -3.15 3.19 3.51; H22 -2.10 4.62 3.71; H23 -2.11 3.34 4.96; C24 0.34 3.34 3.54; H25 1.15 2.86 2.97; H26 0.52 3.14 4.61; H27 0.41 4.43 3.38; C28 -2.48 -2.04 2.10; H29 -2.35 -1.03 2.52; H30 -1.65 -2.68 2.47; C31 -3.80 -2.60 2.62; H32 -4.60 -3.01 1.84; C33 -3.59 -3.84 3.49; H34 -4.54 -4.28 3.80; H35 -3.01 -4.61 2.95; H36 -3.02 -3.56 4.40; C37 -4.61 -1.53 3.37; H38 -5.62 -1.90 3.62; H39 -4.73 -0.62 2.77; H40 -4.10 -1.27 4.31; Al(s) 0.70 -1.94 -0.08; Al(s) -1.70 1.41 -0.04; Ru(s) 0.76 0.63 -0.09; Ru(s) -1.78 -1.20 0.18; Ru(s) -4.16 -2.86 0.09"}}, "notes": ["Whatever has over nine atoms other than H is in a wider cell than the rest. Each energy is taken against its own cell's clean slab."], "run_times": ["a search for a fragment's poses with the learned potential PET-MAD (152 atoms): 2,603 s on 16 vCPUs (Intel Xeon).", "a search for a step's saddles with the learned potential PET-MAD (152 atoms): 2,659 s on 16 vCPUs (Intel Xeon).", "rev-vdW-DF2 search for a saddle and its ends in our DFT code, with the learned potential PET-MAD choosing the steps (152 atoms): 2,368 s on 16 vCPUs (Intel Xeon).", "rev-vdW-DF2 relaxation of a slab in our DFT code (112 atoms): 59 s on 16 vCPUs (Intel Xeon).", "rev-vdW-DF2 single point on a slab in our DFT code, with a search for lower electronic states, 3 runs (112 to 152 atoms): 43 to 1,091 s each on 16 vCPUs (AMD EPYC, Intel Xeon).", "r²SCAN+rVV10 single point on a slab in our DFT code, with a search for lower electronic states, 2 runs (112 to 152 atoms): 177 to 281 s each on 16 vCPUs (AMD EPYC).", "optB88-vdW single point on a slab in our DFT code, with a search for lower electronic states, 2 runs (112 to 152 atoms): 100 to 302 s each on 16 vCPUs (AMD EPYC, Intel Xeon).", "RPBE single point on a slab in our DFT code, with a search for lower electronic states, 2 runs (112 to 152 atoms): 69 to 93 s each on 16 vCPUs (AMD EPYC, Intel Xeon).", "searches for saddles and their ends with a learned potential, and not DFT (152 atoms): 25 s on one shared H100.", "rev-vdW-DF2 force constants of an adsorbate by finite differences in our DFT code, 7 runs (152 atoms): 1,024 to 3,949 s each on 16 vCPUs (AMD EPYC, Intel Xeon)."]}